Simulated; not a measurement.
{"subject": "A step of wet etching: the Ge–Si bond of Ge(SiH₃)(OH)₂–SiH₃, attacked in water by HO₂⁻, as an oxidant, with 4 further water molecules", "context": "The cluster is a free molecule that stands for one site of SiGe, with no lattice to hold it. The etchant is met in the SC-1 clean. Clusters and etchants are crossed systematically, so this needn't be a workable etch, and one step's rate isn't a film's etch rate.", "cluster_smiles": "[OH][Ge:1]([OH])([SiH3])[SiH3:2]", "etchant_smiles": "[O-:3][OH:4]", "numbered_atoms": "1 is the centre, 2 leaves it, and 3 or an atom like it attacks, and parts from 4. Protons on N, O, S and halogens are free to move, so the names are of the starting forms.", "total_charge": -1, "method": {"search": "A learned potential (OrbMol-v2), with a correction for the solvent that we fitted to DFT, searched at random for the complexes, intermediates and saddles, with protons passing directly or by way of the other molecules. It kept only paths on which the named etchant breaks the named bond, though a water may bind the centre too, and which leave the cluster's other bonds whole. So an attack by another of the molecules, on another bond or on a capping group may be faster. Most of that search ran on a quicker network that we taught to copy the potential, which then refined the lowest. All structures are closed shells, so no path by way of radicals, or of the solid's own electrons and holes, was searched.", "structures_and_vibrations": "B3LYP-D4 in PySCF, in a C-PCM continuum of water with SMD's radii (but at least 2 Å for metals), then converged the lowest candidates, followed each saddle downhill to both its ends by relaxations in short steps, and gave the vibrations, by differences of its forces. Its basis is def2-SVP on H to F, and def2-TZVP on heavier atoms without the main groups' f functions, with diffuse functions on N, chalcogens and halogens. Every structure, vibration and energy here is from DFT or beyond. ", "energies": "Final energies are single points by PySCF, in the def2-TZVPD basis with density fitting, in SMD's continuum of water at 25 °C, with SMD18's radii for Br and I and at least 2 Å for each metal. Elements past Kr have def2's scalar-relativistic core potentials, and there is no other relativity, no spin–orbit coupling and no counterpoise correction. The second continuum is C-PCM, with 1.2 times the van der Waals radii (1.32 Å for H, and at least 2.4 Å for metals) and no surface tensions. The values in a vacuum are on the same structures. There most ions with two or more negative charges don't bind their last electrons, which only the basis holds in. CCSD(T) is a composite estimate of its basis limit in a vacuum, with ωB97M-V's solvation energy added: Hartree–Fock in quadruple zeta, MP2's correlation extrapolated from triple and quadruple zeta (both by PySCF), and Psi4's DLPNO-CCSD(T) less its local MP2 in triple zeta, with its normal cut-offs, but for a tight one on pairs and looser ones on triples. The bases are jun-cc-pV(n+d)Z for H, B to F and Al to Cl, cc-pwCVnZ for the d block, and aug-cc-pwCVnZ less its highest diffuse shell for the heavier p block, with core potentials from Cu on. The d block's outer cores and the heavier p block's d shells are correlated, and other cores are frozen. On 14 small reactions of ours, the local approximation was 0.014 eV (0.6% of their mean size) from canonical CCSD(T) on average, and at most 0.04 eV (3%), and bound every complex a little too weakly.", "charges_and_bond_orders": "Charges, Wiberg's bond orders (both in intrinsic atomic orbitals) and frontier levels are ωB97M-V's in SMD. Atoms are numbered by their lines in that point's own structure, and angles are in degrees.", "free_energies": "A free energy adds to each method's energy the zero-point and thermal terms of a rigid rotor and harmonic oscillator, with Grimme's free-rotor entropy for soft modes, at 1 mol/L. Each state is the lowest arrangement that was found for it, with no symmetry number or entropy of conformers, so values are for one bond. Changes of conformer and of hydrogen bonds, the moves of protons away from an intermediate's centre or within the reactants' and products' complexes, and a metal's uptake of water are all taken to be fast.", "barriers_and_rates": "The barrier is the largest rise in free energy along the path, from the separate reactants, their complex, or any intermediate that is reached before that rise's top. B3LYP-D4, with estimated thermal terms, judges which minima off the path are so reached. But where such a minimum seemed deep enough to raise the barrier, and its way in lay within about 30 kJ/mol of that top, ωB97M-V at 25 °C settles it for all methods. Every method's barrier is along the path that is lowest by ωB97M-V, which needn't be its own lowest. Rates are Eyring's, with no tunnelling or recrossing. The continuum is that of pure water at 25 °C at every temperature, which is a rough stand-in for a hot or concentrated bath, and its own entropy is counted in the energy. Bringing molecules together costs a gas's entropy here, so a barrier from the separate reactants probably grows too fast with temperature, by roughly 15 kJ/mol in 100 K, and these rates give no reliable activation energy."}, "known_errors": "These calculations missed their check against measurements, in every method. On 31 measured rates of molecules in water, ωB97M-V's barriers are 13 kJ/mol (17%) off on average, which is over a hundredfold in rate. It orders 49 of 53 clearly different pairs of molecules' rates rightly, but its differences are about as far off as the measured ones are large. Against 19 etch rates of Si, Ge and their compounds, each taken as one site's barrier, it's 27 kJ/mol (30%) off, and orders only 16 of 21 clear pairs rightly, so it doesn't predict selectivities. Its 22 activation energies are 30 kJ/mol (51%) too low on average. No molecule tested an oxidation, fluoride's attack on Si, or any bond of Si or Ge but Si–O, and nothing tested HfO₂, ZrO₂, a low-k film or any III–V compound but AlN. For bonds of Ge, ωB97M-V rightly makes SiGe slower than Si in TMAH, but with a barrier 40 kJ/mol (46%) too high. That of Ge in H₂O₂ is 57 (83%) too high, which wrongly makes it slower than Si there, though it really etches far faster. In our oxidations by peroxides, ωB97M-V is on average 14 kJ/mol (about 12% of the barrier) above CCSD(T) at 100 highest saddles whose O–O is over 1.7 Å, by up to 49, but on average level with it at 292 shorter ones. So a barrier with a long O–O is probably too high, and its choice between two mechanisms with unlike O–O lengths is unreliable. The products' complex is the lowest oxidised form that was found, which may lie further steps beyond the last saddle. In our own tests, three new searches in place of the one, with an earlier and less thorough way of following them up, moved 102 barriers by 4 kJ/mol (6%) on average, 13 of them by over 10, and by at most 26. Converging and vibrating the structures again in a triple-zeta basis on every atom moved 21 smaller cases' barriers by 1.2 kJ/mol (1.4%) on average, and by at most 4. The forces leave out the grid's response. Adding it, on a finer grid, moved 34 structures' free energies by 0.3 kJ/mol on average (0.4% of a typical barrier), and by at most 3.", "separate_reactants": {"about": "The zero of every level is the cluster alone at 1 mol/L, and the etchant together with its waters at 1 mol/L, each in the continuum. The etchant's waters are arranged as in a further search, for forms with fewer hydrogen bonds, whose softer vibrations lower the free energy. ", "cluster": {"centre": "Ge2", "centre's_charge": 0.85, "centre's_neighbours": [{"atoms": "Ge2–Si5", "group": "SiH₃, which leaves", "length_ang": 2.409, "bond_order": 0.93, "charge": 0.41}, {"atoms": "Ge2–O1", "group": "OH", "length_ang": 1.83, "bond_order": 0.74, "charge": -0.89, "hydrogen_bonds_accepted": 0, "angle_from_the_leaving_atom": 109}, {"atoms": "Ge2–O3", "group": "OH", "length_ang": 1.83, "bond_order": 0.74, "charge": -0.89, "hydrogen_bonds_accepted": 0, "angle_from_the_leaving_atom": 110}, {"atoms": "Ge2–Si4", "group": "SiH₃", "length_ang": 2.398, "bond_order": 0.96, "charge": 0.44, "angle_from_the_leaving_atom": 123}], "highest_filled_eV": -9.511, "lowest_empty_eV": 0.824}, "etchant_with_its_waters": {"molecules": "HO₂⁻ + 4 H₂O", "highest_filled_eV": -9.033, "imaginary_modes_counted_as_real_per_cm": ["29i"]}}, "mechanism": "oxidation in several steps", "lowest_path_found": [{"point": "the reactants' complex", "molecules": "GeSi₂H₇O₂⁻ + H₂O₂ + 4 H₂O", "free_energy_at_25_C_kJ_per_mol": {"ωB97M-V": 27.3, "PBE0-D3(BJ)": 14.9, "r²SCAN-D4": 12.6, "LC-ωPBE-D3(BJ)": 27.4, "ωB97M-V in C-PCM": 15.5}, "energy_without_thermal_terms_by_ωB97M-V_kJ_per_mol": -54.6, "centre": "Ge2", "centre's_charge": 0.85, "centre's_neighbours": [{"atoms": "Ge2–Si5", "group": "SiH₃, which leaves", "length_ang": 2.412, "bond_order": 0.92, "charge": 0.38}, {"atoms": "Ge2–O1", "group": "OH", "length_ang": 1.856, "bond_order": 0.68, "charge": -0.87, "hydrogen_bonds_accepted": 1, "angle_from_the_leaving_atom": 106}, {"atoms": "Ge2–O3", "group": "O", "length_ang": 1.77, "bond_order": 0.9, "charge": -0.95, "hydrogen_bonds_accepted": 3, "angle_from_the_leaving_atom": 110}, {"atoms": "Ge2–Si4", "group": "SiH₃", "length_ang": 2.41, "bond_order": 0.93, "charge": 0.38, "angle_from_the_leaving_atom": 118}]}, {"point": "saddle 1", "what": "Between the two ends of its descents, Si5–O6 forms.", "unstable_mode_per_cm": "69i", "that_mode_mostly_changes": ["Si5–O6"], "free_energy_at_25_C_kJ_per_mol": {"ωB97M-V": 36.0, "PBE0-D3(BJ)": 37.4, "r²SCAN-D4": 33.0, "LC-ωPBE-D3(BJ)": 42.5, "ωB97M-V in C-PCM": 25.1}, "energy_without_thermal_terms_by_ωB97M-V_kJ_per_mol": -40.7, "centre": "Ge2", "centre's_charge": 0.81, "centre's_neighbours": [{"atoms": "Ge2–Si5", "group": "SiH₃(O), which leaves", "length_ang": 2.383, "bond_order": 0.93, "charge": 0.49}, {"atoms": "Ge2–O1", "group": "OH", "length_ang": 1.837, "bond_order": 0.73, "charge": -0.86, "hydrogen_bonds_accepted": 1, "angle_from_the_leaving_atom": 105}, {"atoms": "Ge2–O3", "group": "OH", "length_ang": 1.86, "bond_order": 0.68, "charge": -0.85, "hydrogen_bonds_accepted": 1, "angle_from_the_leaving_atom": 114}, {"atoms": "Ge2–Si4", "group": "SiH₃", "length_ang": 2.408, "bond_order": 0.95, "charge": 0.4, "angle_from_the_leaving_atom": 123}], "other_changing_bonds": [{"atoms": "Si5–O6", "length_ang": 2.334, "bond_order": 0.16}], "other_imaginary_modes_counted_as_real_per_cm": ["28i"]}, {"point": "intermediate 1", "what": "an intermediate with the bond whole", "molecules": "GeSi₂H₉O₄⁻ + 4 H₂O", "free_energy_at_25_C_kJ_per_mol": {"ωB97M-V": 26.5, "PBE0-D3(BJ)": 25.4, "r²SCAN-D4": 19.8, "LC-ωPBE-D3(BJ)": 36.1, "ωB97M-V in C-PCM": 12.4}, "energy_without_thermal_terms_by_ωB97M-V_kJ_per_mol": -60.2, "centre": "Ge2", "centre's_charge": 0.76, "centre's_neighbours": [{"atoms": "Ge2–Si5", "group": "SiH₃(O), which leaves", "length_ang": 2.425, "bond_order": 0.87, "charge": 0.56}, {"atoms": "Ge2–O1", "group": "OH", "length_ang": 1.831, "bond_order": 0.76, "charge": -0.91, "hydrogen_bonds_accepted": 0, "angle_from_the_leaving_atom": 113}, {"atoms": "Ge2–O3", "group": "OH", "length_ang": 1.868, "bond_order": 0.66, "charge": -0.84, "hydrogen_bonds_accepted": 2, "angle_from_the_leaving_atom": 109}, {"atoms": "Ge2–Si4", "group": "SiH₃", "length_ang": 2.416, "bond_order": 0.96, "charge": 0.4, "angle_from_the_leaving_atom": 123}]}, {"point": "saddle 2", "what": "Between the two ends of its descents, Ge2–O6 forms, Ge2–Si5 breaks, O6–O7 breaks and H24 moves from O9 to O7.", "unstable_mode_per_cm": "241i", "that_mode_mostly_changes": ["O6–O7", "Ge2–O6"], "free_energy_at_25_C_kJ_per_mol": {"ωB97M-V": 36.3, "PBE0-D3(BJ)": 31.3, "r²SCAN-D4": 7.7, "LC-ωPBE-D3(BJ)": 68.2, "ωB97M-V in C-PCM": 19.0}, "energy_without_thermal_terms_by_ωB97M-V_kJ_per_mol": -38.4, "centre": "Ge2", "centre's_charge": 0.64, "centre's_neighbours": [{"atoms": "Ge2–Si5", "group": "SiH₃(O), which leaves", "length_ang": 2.75, "bond_order": 0.41, "charge": 0.82}, {"atoms": "Ge2–O1", "group": "OH", "length_ang": 1.881, "bond_order": 0.69, "charge": -0.92, "hydrogen_bonds_accepted": 0, "angle_from_the_leaving_atom": 112}, {"atoms": "Ge2–O3", "group": "OH", "length_ang": 1.909, "bond_order": 0.63, "charge": -0.82, "hydrogen_bonds_accepted": 2, "angle_from_the_leaving_atom": 107}, {"atoms": "Ge2–Si4", "group": "SiH₃", "length_ang": 2.446, "bond_order": 0.94, "charge": 0.34, "angle_from_the_leaving_atom": 136}, {"atoms": "Ge2–O6", "group": "O(O)(Si)", "length_ang": 2.567, "bond_order": 0.17, "charge": -0.58, "hydrogen_bonds_accepted": 0, "angle_from_the_leaving_atom": 38}], "other_changing_bonds": [{"atoms": "O6–O7", "length_ang": 1.575, "bond_order": 0.86}]}, {"point": "the products' complex", "molecules": "GeSiH₆O₃ + SiH₃O⁻ + 4 H₂O", "free_energy_at_25_C_kJ_per_mol": {"ωB97M-V": -442.5, "PBE0-D3(BJ)": -430.3, "r²SCAN-D4": -444.7, "LC-ωPBE-D3(BJ)": -432.5, "ωB97M-V in C-PCM": -458.4}, "energy_without_thermal_terms_by_ωB97M-V_kJ_per_mol": -529.4, "centre": "Ge2", "centre's_charge": 1.29, "centre's_neighbours": [{"atoms": "Ge2–Si5", "group": "SiH₃(O), which leaves", "length_ang": 5.117, "bond_order": 0, "charge": 1.02}, {"atoms": "Ge2–O1", "group": "OH", "length_ang": 1.802, "bond_order": 0.77, "charge": -0.91, "hydrogen_bonds_accepted": 0}, {"atoms": "Ge2–O3", "group": "OH", "length_ang": 1.79, "bond_order": 0.81, "charge": -0.91, "hydrogen_bonds_accepted": 0}, {"atoms": "Ge2–Si4", "group": "SiH₃", "length_ang": 2.387, "bond_order": 0.94, "charge": 0.43}, {"atoms": "Ge2–O6", "group": "OH", "length_ang": 1.811, "bond_order": 0.73, "charge": -0.88, "hydrogen_bonds_accepted": 1}]}], "barrier": {"at_25_C_kJ_per_mol": {"ωB97M-V": 36.3, "PBE0-D3(BJ)": 37.4, "r²SCAN-D4": 33.0, "LC-ωPBE-D3(BJ)": 68.2, "ωB97M-V in C-PCM": 25.1}, "range_over_the_methods_kJ_per_mol": 43.1, "that_range_as_percent_of_ωB97M-V's_barrier": 119, "by_ωB97M-V_it_runs": "from the separate reactants to saddle 2", "its_parts_by_ωB97M-V_kJ_per_mol": {"energy_in_a_vacuum": -113.7, "the_continuum": 75.3, "zero_point_energy": 12.2, "thermal_enthalpy": -5.7, "minus_T_times_entropy": 68.2}, "the_same_rise_by_the_structures'_B3LYP-D4_kJ_per_mol": 26.4}, "rates": [{"celsius": 25, "barrier_by_ωB97M-V_kJ_per_mol": 36.3, "log10_of_the_rate_per_second_with_1_mol_per_L_of_etchant": {"ωB97M-V": 6.4, "PBE0-D3(BJ)": 6.2, "r²SCAN-D4": 7.0, "LC-ωPBE-D3(BJ)": 0.8, "ωB97M-V in C-PCM": 8.4}, "log10_of_the_dilute_rate_constant_from_the_separate_reactants_by_ωB97M-V_L_per_mol_s": 6.4}, {"celsius": 80, "barrier_by_ωB97M-V_kJ_per_mol": 48.3, "log10_of_the_rate_per_second_with_1_mol_per_L_of_etchant": {"ωB97M-V": 5.7, "PBE0-D3(BJ)": 5.5, "r²SCAN-D4": 6.2, "LC-ωPBE-D3(BJ)": 1.0, "ωB97M-V in C-PCM": 7.4}}], "net_reaction": {"about": "That bond's reaction with the neutral reagent, between separate molecules in the continuum with no explicit water, each at 1 mol/L but for water, which is pure. The path's own products may differ from these, as by taking up water. Against eight measured equilibria, ωB97M-V's net reactions are 28 kJ/mol (109%) too favourable for the four in which HF replaces a borate's OH, and 6 (47%) off on average for the rest.", "smiles": "OO + [OH][Ge]([OH])([SiH3])[SiH3] >> O + [OH][Ge]([OH])([SiH3])[O][SiH3]", "free_energy_at_25_C_kJ_per_mol": {"ωB97M-V": -456.6, "PBE0-D3(BJ)": -434.8, "r²SCAN-D4": -448.8, "LC-ωPBE-D3(BJ)": -449.6, "CCSD(T)": -465.3, "ωB97M-V in C-PCM": -457.1}, "energy_without_thermal_terms_by_ωB97M-V_kJ_per_mol": -472.5}, "other_saddles_or_held_points": {"about": "These are the structures' own B3LYP-D4 energies, with no thermal terms, above the reactants' complex. None is on the paths above.", "list": [{"between": ["the products' complex", "an intermediate with the bond broken and nothing in its place"], "is_a_saddle": true, "energy_kJ_per_mol": 14.9, "changing_bonds_ang": ["Ge–O 2.68", "O–O 1.51"]}, {"between": ["the reactants' complex", "an adduct"], "is_a_saddle": true, "energy_kJ_per_mol": 25.0, "changing_bonds_ang": ["Ge–O 3.02"]}]}, "starts_in_the_search": 8193, "series": ["Ge–SiH₃, with OH or SiH₃ on the centre, in which what changes is the number of SiH₃ groups on the centre", "Ge(SiH₃)–SiH₃, with H or OH on the centre, in which what changes is the number of OH groups on the centre", "Ge(SiH₃)–SiH₃, with OH or F on the centre, in which what changes is the number of F groups on the centre", "M(OH)₂ with two M′H₃ groups, one of which leaves, in which what changes is the elements M and M′", "Ge(SiH₃)(OH)₂–SiH₃ with each etchant"], "structures_ang": {"the separate cluster": ["O -0.869 -1.745 0.795", "Ge -0.064 -0.153 0.389", "O 0.074 0.758 1.970", "Si 2.197 -0.765 -0.128", "Si -1.464 1.079 -1.136", "H -1.830 -1.659 0.901", "H -0.764 1.171 2.234", "H 2.761 -1.532 1.010", "H 2.994 0.466 -0.354", "H 2.204 -1.599 -1.355", "H -0.835 2.392 -1.423", "H -1.609 0.303 -2.392", "H -2.795 1.282 -0.510"], "the reactants' complex": ["O 0.319 -1.480 0.976", "Ge 0.964 0.215 0.585", "O 0.383 0.595 -1.043", "Si -0.050 1.640 2.243", "Si 3.368 0.020 0.580", "O -0.541 -2.438 -1.540", "O -0.060 -1.474 -2.504", "O -2.918 -1.406 -0.851", "O -2.144 1.200 -1.253", "O 2.180 1.700 -2.632", "O -2.249 -1.726 1.841", "H 0.141 -1.942 0.125", "H 0.155 -0.653 -1.921", "H 0.291 1.180 3.614", "H -1.529 1.625 2.083", "H 0.440 3.032 2.069", "H 3.845 -0.538 1.873", "H 4.003 1.349 0.377", "H 3.791 -0.889 -0.518", "H -1.471 -2.115 -1.345", "H -2.808 -1.521 0.122", "H -2.719 -0.447 -1.001", "H -1.152 1.017 -1.141", "H -2.386 1.768 -0.507", "H 2.433 2.538 -2.220", "H 1.495 1.305 -2.010", "H -2.491 -0.958 2.381", "H -1.290 -1.596 1.618"], "saddle 1": ["O -0.707 1.410 0.512", "Ge 0.340 0.572 -0.742", "O 0.281 1.729 -2.197", "Si -0.856 -1.333 -1.602", "Si 2.491 0.385 0.268", "O 1.041 -0.812 1.650", "O 0.267 -0.011 2.595", "O 2.788 -1.896 3.335", "O -3.267 1.364 -0.522", "O -0.168 -3.162 1.560", "O -2.284 2.247 -2.919", "H -1.658 1.406 0.243", "H 0.829 2.518 -2.064", "H -1.515 -0.974 -2.885", "H 0.092 -2.449 -1.845", "H -1.886 -1.765 -0.627", "H 2.679 1.161 1.517", "H 3.392 1.117 -0.703", "H 3.044 -0.991 0.221", "H -0.248 0.570 1.980", "H 2.149 -1.469 2.691", "H 3.407 -1.191 3.574", "H -3.006 1.699 -1.417", "H -3.865 2.037 -0.164", "H 0.279 -2.262 1.587", "H 0.196 -3.636 2.321", "H -1.325 2.088 -2.717", "H -2.488 1.647 -3.652"], "intermediate 1": ["O 1.917 -1.546 0.951", "Ge 0.437 -1.021 0.009", "O 0.785 0.795 -0.261", "Si 0.779 -2.102 -2.124", "Si -1.612 -1.244 1.286", "O -2.228 0.421 0.556", "O -1.484 1.588 1.012", "O 2.052 2.063 1.759", "O 0.141 1.395 -2.850", "O 1.652 -0.136 3.373", "O -2.366 0.662 -2.102", "H 1.868 -1.171 1.859", "H 0.676 1.072 -1.205", "H 0.889 -3.570 -1.917", "H -0.367 -1.839 -3.031", "H 2.029 -1.615 -2.765", "H -1.621 -0.634 2.652", "H -1.174 -2.653 1.770", "H -2.849 -1.736 0.592", "H -0.617 1.476 0.541", "H 2.996 2.165 1.564", "H 1.660 1.654 0.946", "H -0.810 1.192 -2.647", "H 0.162 2.344 -3.045", "H 0.708 -0.140 3.594", "H 1.789 0.706 2.872", "H -3.074 1.298 -2.283", "H -2.338 0.575 -1.105"], "saddle 2": ["O -0.652 2.709 -2.281", "Ge -0.312 1.008 -1.554", "O 0.977 1.506 -0.237", "Si 1.191 0.210 -3.312", "Si -2.494 -0.010 -0.227", "O -1.032 -0.898 0.007", "O -1.154 -2.117 0.997", "O -0.651 -0.667 3.220", "O 1.274 -2.995 0.128", "O 0.064 1.776 2.271", "O 2.666 -0.574 0.528", "H -1.378 3.137 -1.801", "H 1.568 2.208 -0.552", "H 1.794 -1.097 -2.925", "H 2.314 1.155 -3.583", "H 0.469 -0.004 -4.599", "H -2.646 1.369 0.324", "H -3.370 -0.815 0.691", "H -3.216 -0.101 -1.529", "H 0.421 1.711 1.343", "H -0.390 0.233 2.888", "H -1.468 -0.522 3.721", "H 1.607 -3.694 0.710", "H 0.382 -2.761 0.491", "H 0.787 2.152 2.794", "H -0.976 -1.636 1.853", "H 2.044 0.136 0.249", "H 2.179 -1.415 0.381"], "the products' complex": ["O 0.864 2.056 0.482", "Ge -0.380 1.755 -0.786", "O -1.821 1.014 -0.026", "Si -0.888 3.798 -1.910", "Si -2.185 -2.053 2.117", "O 0.311 0.555 -1.954", "O 3.103 0.214 -1.732", "O -0.007 -1.989 -0.990", "O 2.543 -1.823 0.149", "O -1.154 -1.208 1.207", "O 1.141 -0.243 1.963", "H 1.012 1.261 1.054", "H -1.596 0.159 0.463", "H -1.371 4.781 -0.912", "H -1.937 3.528 -2.921", "H 0.346 4.291 -2.566", "H -1.681 -2.255 3.511", "H -2.451 -3.416 1.563", "H -3.516 -1.383 2.243", "H 3.037 -0.499 -1.059", "H -0.525 -2.661 -1.456", "H -0.515 -1.769 -0.142", "H 1.722 -2.064 -0.333", "H 2.195 -1.285 0.896", "H 1.209 -0.194 2.928", "H 0.153 -0.381 -1.666", "H 0.231 -0.640 1.760", "H 2.161 0.449 -1.883"]}, "run_times": ["search by a learned potential (OrbMol-v2) plus a model of solvation (28 atoms): 680 s on 32 vCPUs (Intel Xeon).", "convergence of saddles, with the descents to their ends, by B3LYP-D4 in C-PCM water, in PySCF, 4 runs (28 atoms): 622 to 2,522 s each on 8 vCPUs (AMD EPYC, Intel Xeon).", "relaxation of the lowest candidates by B3LYP-D4 in C-PCM water, in PySCF, 3 runs (28 atoms): 440 to 808 s each on 8 vCPUs (AMD EPYC, Intel Xeon).", "vibrations by B3LYP-D4 in C-PCM water, in PySCF, 5 runs (28 atoms): 468 to 800 s each on 32 vCPUs (AMD EPYC).", "def2-TZVPD single points in PySCF, in four functionals in SMD water, and in ωB97M-V also in C-PCM and a vacuum, 6 runs (28 atoms): 516 to 822 s each on 8 vCPUs (AMD EPYC, Intel Xeon).", "search by a learned potential (OrbMol-v2) plus a model of solvation, 3 runs (13 to 15 atoms): 35 to 593 s each on 16 vCPUs (AMD EPYC).", "relaxation of the lowest candidates by B3LYP-D4 in C-PCM water, in PySCF, 5 runs (3 to 15 atoms): 17 to 191 s each on 4 vCPUs (AMD EPYC).", "vibrations by B3LYP-D4 in C-PCM water, in PySCF, 2 runs (13 to 14 atoms): 110 to 160 s each on 16 vCPUs (Intel Xeon).", "vibrations by B3LYP-D4 in C-PCM water, in PySCF, 3 runs (3 to 15 atoms): 7 to 266 s each on 4 vCPUs (AMD EPYC).", "search by a learned potential (OrbMol-v2) plus a model of solvation, 2 runs (3 to 4 atoms): 10 to 60 s each on 4 vCPUs (AMD EPYC).", "def2-TZVPD single points in PySCF, in four functionals in SMD water, and in ωB97M-V also in C-PCM and a vacuum, 5 runs (3 to 15 atoms): 18 to 203 s each on 4 vCPUs (AMD EPYC)."]}